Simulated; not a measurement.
{"material": "amorphous Si₅₉Ca₄₁ oxide", "family": "silicate glasses and oxynitrides", "design": {"base": "Si", "second": "Ca", "second_percent": 41, "third": null, "third_percent": 0, "fourth": null, "fourth_percent": 0, "nitrogen": 0}, "nominal_atomic_percent": {"Ca": 15.83, "O": 61.39, "Si": 22.78}, "method": "One cell of this glass, which learned potentials quenched from the melt and DFT then relaxed. One cell's values scatter about the glass's. Springs kept the hot anions from pairing. So fast a quench leaves more disorder than a real glass has, and the composition may really crystallise or unmix. VASP then calculated the cells in r²SCAN+rVV10 at one k-point, without spin. A cell counts as relaxed if no force is over 0.15 eV/Å. A learned potential proposes how the ions follow a strain or a field, and directions in which it slides are pinned. That can leave one cell's modulus a fifth too high. The moduli are Voigt's averages, an upper bound. Neighbours are counted within 1.32 times the cation's usual distance to its three nearest anions, and their means are over the cations. The mean bond length averages each kind of bond's median. The formation energy is from the elements' crystals and molecules, whose runs had their own cutoff and k-meshes, with no correction. The electrons' responses are plain r²SCAN's. The spectrum is of independent electrons on a finer mesh, with the empty bands raised by HSE06's shift. Tauc's line is fitted where α is 30,000 to 200,000 per cm, and no gap is given where it ends well below the cells' lowest transitions. The index is at 633 nm, from ε∞ in a finite field, with that spectrum's dispersion.", "check_against_measurements": {"summary": "Against measurements on dense films and bulk glasses of oxides and oxynitrides, this method's mean error, and its root-mean-square error in a change, were: density 1% low and 5% (45 cases); Young's modulus 18% low and 21% (29 cases); index 1% high and 3% (34 cases); dielectric constant κ 3% low and 37% (76 cases); Tauc gap 13% low and 23% (31 cases, and 1 with no value). Over amorphous materials of all sorts, they were 1% high and 2% for 50 bond lengths, and 1% high and 13% for 53 coordination numbers. No formation energy or thermal conductivity was compared.", "properties": {"density": {"bar": "met", "least_change_taken_as_resolved": "12%"}, "Young's modulus": {"bar": "missed, with an error in a change of 21% (23% among films), against a bar of 11% and 64% for predicting no change", "least_change_taken_as_resolved": "26%"}, "refractive index": {"bar": "missed, with an error in a change of 4.1% among films, against a bar of 3.5% and 19% for predicting no change", "least_change_taken_as_resolved": "7%"}, "dielectric constant κ": {"bar": "missed, with an error in a change of 37% (45% among films), against a bar of 15% and 90% for predicting no change", "least_change_taken_as_resolved": "57%"}, "Tauc gap": {"bar": "missed, with an error in a change of 23%, against a bar of 9% and 39% for predicting no change", "least_change_taken_as_resolved": "26%"}, "mean bond length": {"bar": "missed, with an error in a change of 2.7% among films, against a bar of 2% and 22% for predicting no change", "least_change_taken_as_resolved": "4%"}, "mean coordination number": {"bar": "missed, with an error in a change of 13% (15% among films), against a bar of 10% and 69% for predicting no change", "least_change_taken_as_resolved": "17%"}}}, "atoms_in_the_cell": {"Ca": 16, "O": 62, "Si": 23}, "density_g_per_cm3": 2.804, "mean_coordination": 4.923, "mean_bond_length_angstrom": 2.027, "formation_energy_ev_per_atom": -3.159, "static_dielectric_constant": 8.515, "refractive_index": 1.629, "tauc_gap_ev": 6.534, "electronic_dielectric_constant": 2.614, "hse06_gap_between_levels_at_gamma_ev": 5.596, "failures": ["It gave no elastic constants. They came out unstable, which this method's noise can cause."], "structure_from_the_learned_potential": {"cubic_cell_side_angstrom": 11.122, "positions_angstrom": {"Ca": [[0.221, 4.152, 2.938], [10.722, 6.054, 6.234], [9.511, 8.957, 4.448], [8.284, 3.588, 8.874], [10.928, 1.518, 5.963], [4.165, 8.638, 1.929], [6.878, 6.67, 0.139], [3.871, 4.962, 10.149], [2.579, 3.748, 5.502], [5.684, 1.618, 7.036], [7.031, 10.5, 0.855], [9.53, 6.89, 9.306], [1.466, 10.333, 0.573], [4.239, 1.473, 1.899], [1.498, 2.946, 10.974], [7.848, 2.241, 2.903]], "O": [[0.724, 3.553, 6.796], [1.494, 5.418, 4.442], [9.86, 7.974, 7.172], [8.999, 4.535, 2.27], [4.454, 1.456, 9.084], [4.841, 4.912, 3.798], [6.018, 3.484, 9.654], [4.794, 6.369, 1.418], [8.791, 2.641, 0.652], [1.935, 9.465, 5.944], [10.3, 2.316, 9.65], [2.568, 7.972, 3.745], [0.375, 9.871, 8.119], [3.966, 10.184, 10.073], [2.171, 3.837, 9.039], [1.734, 1.695, 4.723], [1.052, 6.465, 2.206], [9.424, 7.103, 2.377], [8.575, 0.398, 10.468], [1.604, 2.463, 2.245], [7.692, 1.374, 8.107], [7.038, 5.827, 2.467], [9.435, 5.212, 4.461], [2.476, 0.032, 2.491], [8.874, 10.028, 8.402], [9.456, 2.634, 4.63], [10.964, 4.166, 0.726], [6.874, 9.305, 4.802], [6.035, 0.609, 5.129], [2.776, 10.913, 7.909], [10.448, 9.457, 1.858], [5.7, 8.684, 0.027], [10.654, 0.71, 0.754], [7.174, 3.888, 4.682], [4.432, 6.29, 8.177], [6.534, 10.518, 9.472], [5.858, 1.273, 0.296], [11.111, 0.454, 3.287], [10.92, 5.354, 8.512], [2.022, 5.719, 7.241], [8.651, 5.16, 10.745], [6.291, 7.163, 6.388], [3.926, 2.973, 0.11], [7.027, 6.589, 8.939], [8.522, 8.349, 0.237], [2.102, 0.806, 10.324], [0.102, 7.596, 4.538], [8.584, 0.105, 2.446], [3.58, 7.454, 6.033], [2.276, 8.343, 0.799], [8.802, 4.236, 6.809], [4.778, 3.198, 5.72], [10.988, 7.492, 0.159], [5.446, 7.394, 3.78], [5.341, 8.602, 8.381], [4.285, 9.712, 4.779], [10.016, 10.456, 6.029], [5.596, 10.468, 2.69], [2.066, 5.857, 10.921], [2.413, 8.203, 8.218], [5.652, 2.564, 3.139], [7.995, 7.094, 4.39]], "Si": [[1.296, 6.875, 3.767], [5.181, 2.331, 10.397], [5.896, 7.124, 7.966], [1.539, 1.159, 3.21], [1.426, 6.982, 0.671], [5.712, 10.43, 4.315], [5.453, 6.036, 2.822], [1.089, 4.493, 8.08], [9.647, 1.559, 10.85], [10.121, 11.069, 2.12], [3.103, 8.699, 5.108], [9.805, 8.079, 1.132], [5.372, 9.426, 9.767], [6.601, 7.711, 4.906], [3.269, 0.368, 9.357], [8.714, 3.919, 5.272], [1.868, 9.608, 7.564], [8.555, 5.948, 3.193], [3.073, 6.91, 7.466], [5.577, 3.553, 4.387], [9.39, 4.229, 0.7], [10.039, 9.565, 7.361], [7.93, 0.074, 8.983]]}}, "structure_relaxed_by_dft": {"cubic_cell_side_angstrom": 11.052, "positions_angstrom": {"Ca": [[0.212, 4.084, 2.965], [10.662, 5.998, 6.189], [9.448, 8.926, 4.384], [8.264, 3.58, 8.82], [10.856, 1.482, 5.943], [4.111, 8.623, 1.89], [6.82, 6.613, 0.142], [3.883, 4.935, 10.078], [2.563, 3.702, 5.492], [5.66, 1.587, 6.986], [7.011, 10.399, 0.843], [9.451, 6.847, 9.242], [1.469, 10.259, 0.51], [4.192, 1.457, 1.873], [1.515, 2.994, 10.926], [7.737, 2.162, 2.908]], "O": [[0.681, 3.525, 6.73], [1.501, 5.38, 4.416], [9.862, 7.902, 7.154], [8.879, 4.457, 2.279], [4.471, 1.482, 9.042], [4.777, 4.923, 3.819], [6.028, 3.519, 9.631], [4.705, 6.324, 1.39], [8.727, 2.596, 0.632], [1.907, 9.45, 5.892], [10.273, 2.298, 9.573], [2.556, 7.954, 3.697], [0.369, 9.885, 8.076], [3.915, 10.159, 10.045], [2.193, 3.769, 8.937], [1.769, 1.621, 4.74], [1.057, 6.417, 2.174], [9.366, 7.024, 2.346], [8.561, 0.356, 10.394], [1.646, 2.418, 2.268], [7.662, 1.371, 8.057], [6.96, 5.803, 2.444], [9.399, 5.162, 4.428], [2.475, 11.012, 2.47], [8.781, 9.915, 8.331], [9.387, 2.581, 4.599], [10.886, 4.124, 0.777], [6.859, 9.265, 4.77], [6.082, 0.664, 5.052], [2.792, 10.889, 7.848], [10.419, 9.368, 1.838], [5.64, 8.614, 0.027], [10.617, 0.705, 0.763], [7.122, 3.878, 4.641], [4.38, 6.252, 8.117], [6.474, 10.464, 9.419], [5.88, 1.283, 0.321], [0.005, 0.421, 3.299], [10.815, 5.27, 8.501], [1.957, 5.697, 7.208], [8.591, 5.132, 10.696], [6.232, 7.123, 6.338], [3.931, 2.971, 0.126], [6.971, 6.576, 8.888], [8.45, 8.313, 0.24], [2.075, 0.863, 10.255], [0.095, 7.554, 4.499], [8.543, 0.054, 2.448], [3.529, 7.423, 5.982], [2.266, 8.264, 0.717], [8.738, 4.219, 6.768], [4.751, 3.188, 5.727], [10.909, 7.413, 0.121], [5.397, 7.395, 3.728], [5.26, 8.573, 8.311], [4.283, 9.702, 4.791], [9.934, 10.381, 5.979], [5.57, 10.416, 2.656], [2.025, 5.743, 10.819], [2.373, 8.182, 8.172], [5.561, 2.586, 3.109], [7.948, 7.036, 4.367]], "Si": [[1.297, 6.836, 3.732], [5.204, 2.345, 10.357], [5.835, 7.093, 7.91], [1.564, 1.098, 3.221], [1.414, 6.901, 0.629], [5.709, 10.395, 4.278], [5.375, 6.016, 2.796], [1.06, 4.433, 8.037], [9.616, 1.535, 10.772], [10.083, 10.975, 2.116], [3.084, 8.686, 5.062], [9.744, 8.007, 1.114], [5.306, 9.378, 9.711], [6.555, 7.674, 4.863], [3.256, 0.426, 9.304], [8.662, 3.881, 5.234], [1.858, 9.596, 7.511], [8.483, 5.888, 3.175], [3.018, 6.881, 7.414], [5.52, 3.556, 4.375], [9.308, 4.183, 0.72], [9.982, 9.498, 7.316], [7.881, 0.059, 8.923]]}}, "run_times": ["melt and quench on the learned potential PET-MAD-S 1.6 (with VASP's single points, to correct its pressure), 6 runs (101 atoms): 5,665 to 7,943 s each on 4 vCPUs (AMD EPYC).", "r²SCAN+rVV10 relaxation in VASP, 6 runs (101 atoms): 325 to 562 s each on 16 vCPUs (AMD EPYC, Intel Xeon).", "r²SCAN response to a field in VASP, 4 runs (101 atoms): 1,352 to 2,038 s each on 16 vCPUs (AMD EPYC, Intel Xeon).", "r²SCAN response to a field in VASP (again, by damped steps, as the Born charges had missed their sum rule) (101 atoms): 3,876 s on 16 vCPUs (AMD EPYC).", "r²SCAN+rVV10 force constants in VASP, 4 runs (101 atoms): 446 to 1,249 s each on 16 vCPUs (AMD EPYC, Intel Xeon).", "r²SCAN+rVV10 elastic constants in VASP, 5 runs (101 atoms): 855 to 1,158 s each on 16 vCPUs (AMD EPYC, Intel Xeon).", "HSE06 levels in VASP, 4 runs (101 atoms): 156 to 573 s each on 16 vCPUs (AMD EPYC, Intel Xeon).", "r²SCAN optical spectrum in VASP, 4 runs (101 atoms): 409 to 1,372 s each on 16 vCPUs (AMD EPYC, Intel Xeon).", "r²SCAN+rVV10 elastic constants in VASP, with no result: 710 s on 16 vCPUs (Intel Xeon)."]}